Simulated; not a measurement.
{"material": "A free film of polar orthorhombic (Pca2₁) HfO2 with (001) faces, 3 layers of cations thick, at its crystal's own lattice, with 1 × (F⁻ added on the polarisation's positive face and O replaced by F on its negative one) in the cell", "series": ["A free film of polar orthorhombic (Pca2₁) HfO2 with (001) faces, at its crystal's own lattice, with 1 × (F⁻ added on the polarisation's positive face and O replaced by F on its negative one) in the cell. What changes is the thickness.", "A free film of polar orthorhombic (Pca2₁) HfO2 with (001) faces, 3 layers of cations thick, at its crystal's own lattice. What changes is what cancels the polarisation's bound charge.", "A free film of a compound in the phase polar orthorhombic (Pca2₁) with (001) faces, 3 layers of cations thick, at its crystal's own lattice, with 1 × (F⁻ added on the polarisation's positive face and O replaced by F on its negative one) in the cell. What changes is the compound."], "method": "Plane-wave PAW DFT in VASP 6.6.1, with static nuclei and a 600 eV cutoff, on a neutral periodic film of Hf6O11F2 with 14 Å of vacuum and a dipole correction. It was cut from the crystal's r²SCAN+rVV10 structure (indexed on a cell of 5.225, 5.015 and 5.038 Å at 90.0°, 90.0° and 90.0°), with a face of 5.015 × 5.225 Å at 90.0°. Energies are on a 2×2 k-mesh that is shifted off Γ. Levels are on a 2×2 one with Γ, which can miss a band's edge, and so are HSE06's energies, as differences from r²SCAN+rVV10's. One-shot HSE06 is HSE06's energy and levels on r²SCAN+rVV10's orbitals, without self-consistency. There is no vibrational energy, substrate or electrode. The learned potential PET-MAD, with an electrostatic term of ours, relaxed 768 arrangements of a face on 1 cut of the crystal, with the inside held, and then 16 whole films. It also relaxed 1 start made from the forms that like films take at another thickness or strain, in a smaller cell or in a like compound. With steps from PET-MAD, r²SCAN+rVV10 relaxed 2 structures, and this is the lowest that keeps the phase. The others ended +0.03 eV from it. No larger cell was searched, and no other phase unless this film or a like one fell into it. Every atom was free, with no symmetry. The other functionals' values are single points on that structure and on its crystal's. By our own marks, a film keeps its phase if at most a twentieth of its middle layers' bonds break, as few are new, and as vectors they lie within 0.35 Å of the crystal's on average. A bond that moves by over 1.2 Å counts as broken.", "known_errors": ["We have no measured energy for this sort of ending.", "The crystals' ionisation energies in HSE06, one-shot or self-consistent, against 9 from photoemission on oxides and GaN: 7% off on average (our mark is 10%), and 3 are too large in size; the changes between them are 71% off (mark 50%), and 24 of 27 go the right way. This missed our marks.", "A search with twice the effort, from another seed, found a lower form, by over 0.02 J/m², in 3 of 34 films with an ending or moved ions that keep their phase. The largest gain was 0.09 J/m², or 8% of their mean surface energy.", "The records give the forms so found, but a film with no such start may have missed as much.", "In PBEsol, Quantum ESPRESSO's energies for each area differ from VASP's by 1.1% on average, in 82 of our bare films.", "On average over the 348 of our bare HfO2 films that had both, one-shot HSE06 differs from self-consistent HSE06 by 0.3% in the energy for each area, +0.05 eV (+0.6%) in the ionisation energy and +0.13 eV (+2.5%) in the gap.", "Another code, our DFT code, with its own PAW files, puts the polar, antipolar and tetragonal crystals' r²SCAN+rVV10 energies over the monoclinic's within 2.1 meV per cation of VASP's, and within 3.5%."], "doubts": ["Some of these results are doubtful; see the notes after them."], "thickness_at_the_crystal's_density_nm": 0.76, "r²SCAN+rVV10_phase": "Of the 28 bonds that its middle has as cut, it has broken 0, and it has made 0 new. As vectors they lie 0.25 Å from the crystal's. The coordination there is 6.9. So it keeps its phase.", "energies": {"about": "The film's energy over that of its crystal and the gases, for the area of its two faces, so it's their mean. The cell takes up 2 HF and gives off 1 H2O, as free molecules at 0 K.", "surface_energy_J_per_m2": {"r²SCAN+rVV10": 1.354, "r²SCAN": 1.138, "PBEsol": 1.097, "LDA": 1.232, "one-shot HSE06": 1.063, "HSE06": 1.059, "spread_as_percent_of_the_main_value": 22}, "the_compound's_usual_phase": "monoclinic (P2₁/c)", "the_film's_energy_over_that_phase's_crystal_and_the_gases_meV_per_cation": {"r²SCAN+rVV10": 783.1, "r²SCAN": 682.2, "PBEsol": 657.8, "LDA": 720.2, "one-shot HSE06": 651.4, "HSE06": 649.9}, "its_own_crystal's_part_of_that_meV_per_cation": {"r²SCAN+rVV10": 44.8, "r²SCAN": 61.7, "PBEsol": 60.0, "LDA": 48.6, "one-shot HSE06": 71.9, "HSE06": 72.4}, "energy_of_the_change_from_the_bare_film_eV": {"for": "each pair of charges", "r²SCAN+rVV10": -4.381, "r²SCAN": -4.249, "PBEsol": -3.954, "LDA": -4.313, "one-shot HSE06": -3.967, "HSE06": -3.958, "methods_agree_on_the_sign": "yes"}}, "r²SCAN+rVV10_stress": {"about": "The film's stress beyond its crystal's, as the mean of its two faces. It's positive where a face would shrink, and x is along the cell's first axis.", "surface_stress_N_per_m": {"xx": 1.74, "yy": -0.58, "xy": -2.57}}, "r²SCAN+rVV10_polarisation": {"the_crystal's_bound_charge_by_formal_charges": "0.91 e on each face of the cell (56 μC/cm²), positive on the bottom", "opposite_charge_of_the_moved_ions_e": 1, "cations'_mean_shift_against_the_anions_along_x_y_and_the_normal_A": {"in_the_crystal": [0.0, 0.0, -0.287], "in_the_film's_middle": [0.039, -0.029, -0.341]}, "about_that_shift": "The film's is the crystal's, plus the mean change in each middle cation's offset from the centre of the 8 anions that are its nearest in the unstrained crystal. ", "that_shift_in_the_middle_along_the_crystal's_as_percent_of_it": 119}, "levels_eV": {"the_top's_vacuum_over_the_bottom's": {"r²SCAN+rVV10": 1.37, "r²SCAN": 1.37, "PBEsol": 1.27, "LDA": 1.26, "HSE06": 1.41}, "about_the_edges": "Against the vacuum beside each face. The film's own edges are its last filled and first empty levels, wherever in the film they lie. The crystal's edges are those of the bulk, placed by the mean potential at the middle layers' cations, so they leave out surface states and confinement.", "the_film's_own_edges": {"r²SCAN+rVV10": {"top": {"ionisation_energy": 7.48, "electron_affinity": 3.77}, "bottom": {"ionisation_energy": 6.12, "electron_affinity": 2.41}, "gap": 3.71}, "one-shot HSE06": {"top": {"ionisation_energy": 8.26, "electron_affinity": 3.38}, "bottom": {"ionisation_energy": 6.89, "electron_affinity": 2.01}, "gap": 4.88}, "HSE06": {"top": {"ionisation_energy": 8.25, "electron_affinity": 3.49}, "bottom": {"ionisation_energy": 6.83, "electron_affinity": 2.08}, "gap": 4.75}}, "the_crystal's_edges": {"r²SCAN+rVV10": {"top": {"ionisation_energy": 8.28, "electron_affinity": 3.27}, "bottom": {"ionisation_energy": 6.91, "electron_affinity": 1.9}, "gap": 5.01}, "one-shot HSE06": {"top": {"ionisation_energy": 9.03, "electron_affinity": 2.76}, "bottom": {"ionisation_energy": 7.67, "electron_affinity": 1.39}, "gap": 6.27}, "HSE06": {"top": {"ionisation_energy": 9.05, "electron_affinity": 2.87}, "bottom": {"ionisation_energy": 7.63, "electron_affinity": 1.46}, "gap": 6.18}}, "change_in_the_crystal's_ionisation_energy_from_the_bare_film_as_the_faces'_mean": {"r²SCAN+rVV10": -0.08, "one-shot HSE06": -0.07, "HSE06": -0.08, "methods_agree_on_the_sign": "yes"}}, "r²SCAN+rVV10_structure": {"about": "Coordinations are Hoppe's effective ones, with their weighted bond lengths. An anion's charge is Bader's, with its hydrogens'. A face's anions are those down to 1.2 Å under its outer layer of cations.", "space_group_within_0.05_A": "P1", "its_cut_leaves_two_like_faces": false, "the_crystal": {"coordination": 6.8, "bond_A": 2.131, "bader_charge_e": 2.66, "anions": ["4 O on 3 cations at 2.10 Å, -1.32 e", "4 O on 4 cations at 2.17 Å, -1.34 e"]}, "layers_of_cations_from_the_top": {"coordination": [5.7, 6.9, 5.5], "bond_A": [2.085, 2.146, 2.063], "bader_charge_e": [2.64, 2.66, 2.63]}, "spacings_between_them_A": [2.475, 2.385], "their_changes_from_the_crystal's_percent": [-1.8, -5.3], "each_face's_anions_and_any_foreign_ones_inside": {"top": ["1 F on 2 cations at 2.13 Å, -0.76 e", "1 O on 2 cations at 1.98 Å, -1.20 e", "2 O on 3 cations at 2.16 Å, -1.34 e"], "bottom": ["1 F on 2 cations at 2.24 Å, -0.78 e", "1 O on 2 cations at 2.01 Å, -1.29 e", "1 O on 3 cations at 2.10 Å, -1.26 e", "2 O on 4 cations at 2.19 Å, -1.34 e"]}, "cell_A": [[5.015, 0.0, 0.0], [0.0, 5.225, 0.0], [0.0, 0.0, 21.4]], "fractional_positions": {"F": "0.4385 0.2059 0.6730; 0.5553 0.6922 0.3270", "O": "0.4947 0.7003 0.6707; 0.9014 0.1041 0.5972; 0.0422 0.6134 0.5887; 0.4370 0.2382 0.5551; 0.5209 0.7316 0.5551; 0.8974 0.3624 0.4809; 0.1048 0.8866 0.4794; 0.5737 0.7364 0.4428; 0.4642 0.2266 0.4332; 0.1269 0.5799 0.3889; 0.9374 0.1145 0.3598", "Hf": "0.6854 0.4586 0.6164; 0.2736 0.9266 0.6162; 0.7398 0.0140 0.5063; 0.2612 0.5158 0.4949; 0.7634 0.4473 0.3892; 0.2607 0.9324 0.3891"}}, "notes_on_the_results": {"doubts": ["The bare film that its change counts from is only metastable, 0.84 J/m² over one that has left the phase, in r²SCAN+rVV10."]}, "run_times": ["a crystal's r²SCAN+rVV10 relaxation in VASP, with steps from PET-MAD, 6 runs (12 atoms): 264 to 519 s each on 8 vCPUs (AMD EPYC).", "a search of the faces with the learned potential PET-MAD, 5 runs (18 to 19 atoms): 96 to 553 s each on 16 vCPUs (AMD EPYC, Intel Xeon).", "a film's r²SCAN+rVV10 relaxation in VASP, with steps from PET-MAD, 5 runs (18 to 19 atoms): 274 to 354 s each on 8 vCPUs (AMD EPYC, Intel Xeon).", "relaxations with the learned potential PET-MAD, 3 runs (18 to 19 atoms): 22 to 35 s each on 8 vCPUs (AMD EPYC).", "a film's single points in VASP, in r²SCAN+rVV10, r²SCAN, PBEsol and the LDA, with Bader's charges by critic2, 2 runs (18 to 19 atoms): 314 to 410 s each on 8 vCPUs (AMD EPYC).", "a film's one-shot HSE06 single point in VASP, after one in r²SCAN+rVV10, 2 runs (18 to 19 atoms): 124 to 153 s each on 16 vCPUs (AMD EPYC).", "a film's HSE06 single point in VASP, after one in r²SCAN+rVV10, 2 runs (18 to 19 atoms): 485 to 496 s each on 16 vCPUs (AMD EPYC).", "a crystal's single points in VASP, in r²SCAN+rVV10, r²SCAN, PBEsol and the LDA, with Bader's charges by critic2, 2 runs (12 atoms): 144 to 257 s each on 8 vCPUs (AMD EPYC).", "a crystal's one-shot HSE06 single point in VASP, after one in r²SCAN+rVV10, 3 runs (12 atoms): 109 to 135 s each on 8 vCPUs (AMD EPYC).", "a crystal's HSE06 single point in VASP, after one in r²SCAN+rVV10 (12 atoms): 427 s on 16 vCPUs (AMD EPYC).", "a crystal's HSE06 single point in VASP, after one in r²SCAN+rVV10, 2 runs (12 atoms): 583 to 599 s each on 32 vCPUs (AMD EPYC).", "a crystal's r²SCAN+rVV10 relaxation in VASP, with steps from PET-MAD, 3 runs (12 to 24 atoms): 415 to 482 s each on 16 vCPUs (AMD EPYC).", "a crystal's single points in VASP, in r²SCAN+rVV10, r²SCAN, PBEsol and the LDA, with Bader's charges by critic2 (12 atoms): 176 s on 16 vCPUs (AMD EPYC).", "a molecule's r²SCAN+rVV10 relaxation in VASP, and its single points in the other functionals, 2 runs (2 to 3 atoms): 457 to 496 s each on 16 vCPUs (AMD EPYC)."]}